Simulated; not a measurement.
{"material": "RuAl(110) on Y₂SiO₅(001) (X2 oxyorthosilicate structure)", "family": "metal films on ceramics with which they would react", "design": {"metal": "RuAl(110)", "substrate": "Y2SiO5(001)"}, "interface": "RuAl(110) on Y₂SiO₅(001) (X2 oxyorthosilicate structure)", "metal_structure": "caesium chloride", "model": "A clean film on a clean face, at 0 K. It is strained to a common cell with at least six of its atoms to a layer, and never to a smaller one or a multiple of that, even where the two lattices match, so it usually meets the face at many different sites. The work of adhesion is the work to part them, or twice the metal's surface energy if that is less. The contact angle follows from it by the Young–Dupré equation.", "method": "r²SCAN+rVV10 with PAW at 450 eV, in the DFT code. The learned potential PET-MAD searched for the face's reconstruction and the film's placing, and DFT relaxed the lowest that it found, with the ceramic's lower half held and the film's outer layers rigid. There is no dipole correction. Each material's crystal and surface energy, and an insulator's band edges, were calculated once beforehand, and aren't among this design's timed runs.", "check_against_measurements": {"summary": "This method failed its check. On 45 pairs that would react, changes in the work of adhesion were 1.3 J/m² from those of liquid drops, mostly read at second hand, where 0.45 was allowed and predicting none gives 0.94. Under half of the large changes had the right sign. The drops' works were divided by 0.78, for temperature. A real drop lies on the products of its reaction, while this film lies on the unreacted crystal. The angle was not scored, and the height and any barrier are unchecked.", "properties": {}}, "warnings": ["The film is perfectly ordered, and none of its elements is let gather at a face. Its contact angle is only formal."], "work_of_adhesion_J_per_m2": 1.11, "work_to_part_J_per_m2": 1.11, "work_to_part_before_sides_relax_J_per_m2": 1.65, "work_to_part_by_PET_MAD_J_per_m2": 0.84, "given_back_as_sides_relax_J_per_m2": {"film": 0.27, "ceramic": 0.28}, "contact_angle_degrees": 126, "metal_surface_energy_J_per_m2": 2.7, "ceramic_surface_energy_mean_of_both_faces_J_per_m2": 1.57, "first_layer_above_highest_ceramic_atom_angstrom": 1.78, "first_layer_to_nearest_ceramic_atom": {"Al–Y": {"least_angstrom": 2.81, "mean_angstrom": 3.51, "film_atoms": 12, "film_atoms_near_the_least": 2, "near_means_within_angstrom": 0.35}, "Al–O": {"least_angstrom": 1.81, "mean_angstrom": 3.0, "film_atoms": 12, "film_atoms_near_the_least": 3, "near_means_within_angstrom": 0.35}, "Al–Si": {"least_angstrom": 3.28, "mean_angstrom": 4.38, "film_atoms": 12, "film_atoms_near_the_least": 1, "near_means_within_angstrom": 0.35}, "Ru–Y": {"least_angstrom": 2.7, "mean_angstrom": 3.49, "film_atoms": 12, "film_atoms_near_the_least": 2, "near_means_within_angstrom": 0.35}, "Ru–O": {"least_angstrom": 2.11, "mean_angstrom": 3.04, "film_atoms": 12, "film_atoms_near_the_least": 3, "near_means_within_angstrom": 0.35}, "Ru–Si": {"least_angstrom": 3.4, "mean_angstrom": 4.4, "film_atoms": 12, "film_atoms_near_the_least": 3, "near_means_within_angstrom": 0.35}}, "in_the_top_angstrom_of_a_cell_of_the_bare_face": "4 O and 1 Y", "area_angstrom2": 144.6, "film_principal_strains": [-0.0125, -0.0266], "angle_as_laid_between_film_shortest_in_plane_bond_and_face_shortest_repeat_degrees": 0.0, "k_mesh": [2, 2, 1], "electron_barrier_with_HSE06_edges_eV": 3.22, "ceramic_HSE06_gap_on_its_mesh_eV": 6.59, "barrier_range_over_the_middle_atoms_eV": 0.81, "barrier_definition": "The bulk's HSE06 conduction edge, lined up on the electrostatic potential at the slab's middle atoms, less the slab's r²SCAN+rVV10 Fermi level. The range is the span of those atoms' line-ups. That span is between single sites of a thin, relaxed slab, and isn't the mean's error. In 173 test designs the innermost atoms alone moved the mean by at most about 0.25 eV.", "bulk_HSE06_and_r2SCAN_edges_seconds_on_16_CPUs": 223, "crystals": ["Y₂SiO₅ is indexed in C2/c, with a = 14.403 Å, b = 6.693 Å, c = 10.373 Å, β = 122.2°, as DFT relaxed it. It started from the Crystallography Open Database's entry 1542007, which PET-MAD relaxed first.", "RuAl is indexed in Pm-3m, with a = 2.977 Å, as DFT relaxed it. It started from the Crystallography Open Database's entry 1527371, which PET-MAD relaxed first."], "structure_relaxed_by_PET_MAD": {"cell_angstrom": [[-10.761, 6.069, 0.0], [-2.3, -12.139, 0.0], [0.0, 0.0, 27.286]], "elements": ["Y", "Y", "Y", "O", "O", "O", "O", "O", "O", "O", "O", "O", "Y", "Y", "Y", "O", "O", "O", "O", "O", "O", "Si", "Si", "Si", "Si", "Si", "Si", "O", "O", "O", "O", "O", "O", "Y", "Y", "Y", "O", "O", "O", "O", "O", "O", "O", "O", "O", "Y", "Y", "Y", "Y", "Y", "Y", "O", "O", "O", "O", "O", "O", "O", "O", "O", "Y", "Y", "Y", "O", "O", "O", "O", "O", "O", "Si", "Si", "Si", "Si", "Si", "Si", "O", "O", "O", "O", "O", "O", "Y", "Y", "Y", "O", "O", "O", "O", "O", "O", "O", "O", "O", "Y", "Y", "Y", "Al", "Al", "Al", "Al", "Al", "Al", "Al", "Al", "Al", "Al", "Al", "Al", "Ru", "Ru", "Ru", "Ru", "Ru", "Ru", "Ru", "Ru", "Ru", "Ru", "Ru", "Ru", "Al", "Al", "Al", "Al", "Al", "Al", "Al", "Al", "Al", "Al", "Al", "Al", "Ru", "Ru", "Ru", "Ru", "Ru", "Ru", "Ru", "Ru", "Ru", "Ru", "Ru", "Ru", "Al", "Al", "Al", "Al", "Al", "Al", "Al", "Al", "Al", "Al", "Al", "Al", "Ru", "Ru", "Ru", "Ru", "Ru", "Ru", "Ru", "Ru", "Ru", "Ru", "Ru", "Ru", "Al", "Al", "Al", "Al", "Al", "Al", "Al", "Al", "Al", "Al", "Al", "Al", "Ru", "Ru", "Ru", "Ru", "Ru", "Ru", "Ru", "Ru", "Ru", "Ru", "Ru", "Ru"], "positions_angstrom": [[-3.881, -7.128, 5.669], [-9.522, 5.011, 5.669], [-6.701, -1.059, 5.669], [-8.947, -0.247, 5.5], [-6.126, -6.316, 5.5], [-1.006, -0.247, 5.5], [-2.956, -9.04, 5.752], [-8.597, 3.099, 5.752], [-5.777, -2.97, 5.752], [-11.09, -5.138, 6.25], [-5.97, 0.931, 6.25], [-3.149, -5.138, 6.25], [-7.146, -4.426, 6.514], [-4.325, -10.495, 6.514], [-9.966, 1.644, 6.514], [-10.925, -1.92, 6.462], [-8.105, -7.99, 6.462], [-2.985, -1.92, 6.462], [-8.233, -2.395, 6.711], [-5.413, -8.464, 6.711], [-11.054, 3.674, 6.711], [-9.483, -1.318, 6.63], [-6.663, -7.388, 6.63], [-1.542, -1.318, 6.63], [-10.447, -5.522, 7.696], [-5.326, 0.547, 7.696], [-2.506, -5.522, 7.696], [-2.897, -7.14, 7.769], [-10.838, -7.14, 7.769], [-5.717, -1.07, 7.769], [-8.87, -5.231, 7.824], [-3.75, 0.838, 7.824], [-11.691, 0.838, 7.824], [-12.323, -3.008, 7.683], [-7.203, 3.062, 7.683], [-4.382, -3.008, 7.683], [-9.261, -0.473, 8.027], [-6.441, -6.542, 8.027], [-1.32, -0.473, 8.027], [-6.436, -3.737, 8.432], [-3.616, -9.806, 8.432], [-9.256, 2.332, 8.432], [-11.341, -4.798, 8.832], [-6.22, 1.272, 8.832], [-3.4, -4.798, 8.832], [-7.558, -1.705, 9.018], [-4.737, -7.774, 9.018], [-10.378, 4.365, 9.018], [-7.45, -5.267, 9.651], [-2.313, 0.814, 9.654], [-10.244, 0.825, 9.631], [-11.645, -2.261, 9.644], [-8.834, -8.228, 9.624], [-3.756, -2.237, 9.687], [-8.602, -3.277, 10.469], [-5.674, -9.33, 10.35], [-0.617, -3.233, 10.345], [-8.504, -0.379, 10.57], [-5.7, -6.47, 10.598], [-0.509, -0.308, 10.603], [-10.698, -4.006, 10.893], [-5.488, 2.178, 10.908], [-2.666, -3.92, 10.932], [-3.257, -7.874, 10.858], [-8.941, 4.271, 10.865], [-6.142, -1.834, 10.922], [-9.322, -5.942, 10.939], [-4.226, 0.124, 10.87], [-1.338, -5.967, 10.842], [-1.675, -7.582, 10.838], [-9.663, -7.564, 10.85], [-4.56, -1.502, 10.887], [-5.407, -5.669, 11.978], [-2.643, -11.788, 12.087], [-8.244, 0.401, 11.976], [-6.734, -4.708, 11.997], [-3.976, -10.807, 12.074], [-9.557, 1.398, 11.94], [-12.009, -5.02, 12.383], [-6.826, 1.033, 12.185], [-4.002, -5.029, 12.195], [-7.668, -2.722, 12.382], [-4.752, -8.751, 12.31], [-10.512, 3.368, 12.323], [-11.602, -2.059, 12.14], [-8.835, -8.156, 12.126], [-3.733, -1.994, 12.21], [-8.997, -4.221, 13.577], [-4.262, 2.217, 12.963], [-1.325, -4.121, 13.032], [-8.734, -0.701, 13.117], [-5.784, -6.811, 13.141], [-0.806, -0.839, 13.144], [-8.13, -6.276, 13.029], [-3.301, 0.034, 13.026], [-11.053, -0.034, 12.931], [-13.43, 4.167, 15.532], [-9.802, 2.219, 15.468], [-17.047, 6.255, 15.391], [-14.877, 1.716, 15.423], [-11.325, -0.324, 15.7], [-18.485, 3.746, 15.6], [-16.379, -0.83, 15.097], [-12.856, -2.855, 15.442], [-9.219, -4.826, 15.354], [-17.812, -3.48, 14.68], [-14.275, -5.362, 15.531], [-10.714, -7.386, 15.433], [-14.506, 6.47, 15.619], [-10.9, 4.527, 15.271], [-7.247, 2.504, 15.423], [-15.988, 3.987, 15.382], [-12.332, 1.923, 15.086], [-8.796, -0.105, 15.261], [-17.418, 1.463, 15.463], [-13.821, -0.576, 15.411], [-10.336, -2.581, 15.419], [-18.915, -1.199, 15.589], [-15.37, -3.124, 15.499], [-11.781, -5.097, 15.331], [-15.258, 5.197, 17.609], [-11.642, 3.212, 17.446], [-8.061, 1.197, 17.502], [-16.698, 2.709, 17.55], [-13.112, 0.692, 17.526], [-9.532, -1.324, 17.524], [-18.168, 0.203, 17.582], [-14.598, -1.835, 17.55], [-11.013, -3.872, 17.502], [-19.694, -2.371, 17.632], [-16.051, -4.356, 17.636], [-12.474, -6.394, 17.481], [-12.696, 5.473, 17.583], [-9.14, 3.486, 17.552], [-16.286, 7.543, 17.512], [-14.159, 2.931, 17.556], [-10.574, 0.97, 17.584], [-17.762, 5.012, 17.58], [-15.65, 0.409, 17.504], [-12.081, -1.606, 17.602], [-8.491, -3.619, 17.551], [-17.137, -2.097, 17.45], [-13.525, -4.125, 17.585], [-9.951, -6.124, 17.527], [-13.442, 4.225, 19.681], [-9.855, 2.202, 19.681], [-17.03, 6.248, 19.681], [-14.914, 1.696, 19.681], [-11.327, -0.328, 19.681], [-18.501, 3.719, 19.681], [-16.386, -0.833, 19.681], [-12.799, -2.856, 19.681], [-9.212, -4.88, 19.681], [-17.858, -3.362, 19.681], [-14.271, -5.385, 19.681], [-10.684, -7.408, 19.681], [-14.5, 6.501, 19.681], [-10.913, 4.478, 19.681], [-7.326, 2.454, 19.681], [-15.972, 3.972, 19.681], [-12.385, 1.949, 19.681], [-8.798, -0.074, 19.681], [-17.444, 1.443, 19.681], [-13.856, -0.58, 19.681], [-10.269, -2.603, 19.681], [-18.915, -1.086, 19.681], [-15.328, -3.109, 19.681], [-11.741, -5.132, 19.681], [-15.236, 5.236, 21.786], [-11.649, 3.213, 21.786], [-8.062, 1.19, 21.786], [-16.708, 2.707, 21.786], [-13.121, 0.684, 21.786], [-9.534, -1.339, 21.786], [-18.18, 0.178, 21.786], [-14.592, -1.845, 21.786], [-11.005, -3.868, 21.786], [-19.651, -2.351, 21.786], [-16.064, -4.374, 21.786], [-12.477, -6.397, 21.786], [-12.706, 5.489, 21.786], [-9.119, 3.466, 21.786], [-16.294, 7.512, 21.786], [-14.178, 2.96, 21.786], [-10.591, 0.937, 21.786], [-17.765, 4.983, 21.786], [-15.65, 0.431, 21.786], [-12.063, -1.592, 21.786], [-8.476, -3.615, 21.786], [-17.122, -2.098, 21.786], [-13.535, -4.121, 21.786], [-9.948, -6.144, 21.786]]}, "structure_relaxed_by_DFT": {"cell_angstrom": [[-10.761, 6.069, 0.0], [-2.3, -12.139, 0.0], [0.0, 0.0, 27.286]], "elements": ["Y", "Y", "Y", "O", "O", "O", "O", "O", "O", "O", "O", "O", "Y", "Y", "Y", "O", "O", "O", "O", "O", "O", "Si", "Si", "Si", "Si", "Si", "Si", "O", "O", "O", "O", "O", "O", "Y", "Y", "Y", "O", "O", "O", "O", "O", "O", "O", "O", "O", "Y", "Y", "Y", "Y", "Y", "Y", "O", "O", "O", "O", "O", "O", "O", "O", "O", "Y", "Y", "Y", "O", "O", "O", "O", "O", "O", "Si", "Si", "Si", "Si", "Si", "Si", "O", "O", "O", "O", "O", "O", "Y", "Y", "Y", "O", "O", "O", "O", "O", "O", "O", "O", "O", "Y", "Y", "Y", "Al", "Al", "Al", "Al", "Al", "Al", "Al", "Al", "Al", "Al", "Al", "Al", "Ru", "Ru", "Ru", "Ru", "Ru", "Ru", "Ru", "Ru", "Ru", "Ru", "Ru", "Ru", "Al", "Al", "Al", "Al", "Al", "Al", "Al", "Al", "Al", "Al", "Al", "Al", "Ru", "Ru", "Ru", "Ru", "Ru", "Ru", "Ru", "Ru", "Ru", "Ru", "Ru", "Ru", "Al", "Al", "Al", "Al", "Al", "Al", "Al", "Al", "Al", "Al", "Al", "Al", "Ru", "Ru", "Ru", "Ru", "Ru", "Ru", "Ru", "Ru", "Ru", "Ru", "Ru", "Ru", "Al", "Al", "Al", "Al", "Al", "Al", "Al", "Al", "Al", "Al", "Al", "Al", "Ru", "Ru", "Ru", "Ru", "Ru", "Ru", "Ru", "Ru", "Ru", "Ru", "Ru", "Ru"], "positions_angstrom": [[-3.881, -7.128, 5.669], [-9.522, 5.011, 5.669], [-6.701, -1.059, 5.669], [-8.947, -0.247, 5.5], [-6.126, -6.316, 5.5], [-1.006, -0.247, 5.5], [-2.956, -9.04, 5.752], [-8.597, 3.099, 5.752], [-5.777, -2.97, 5.752], [-11.09, -5.138, 6.25], [-5.97, 0.931, 6.25], [-3.149, -5.138, 6.25], [-7.146, -4.426, 6.514], [-4.325, -10.495, 6.514], [-9.966, 1.644, 6.514], [-10.925, -1.92, 6.462], [-8.105, -7.99, 6.462], [-2.985, -1.92, 6.462], [-8.233, -2.395, 6.711], [-5.413, -8.464, 6.711], [-11.054, 3.674, 6.711], [-9.483, -1.318, 6.63], [-6.663, -7.388, 6.63], [-1.542, -1.318, 6.63], [-10.447, -5.522, 7.696], [-5.326, 0.547, 7.696], [-2.506, -5.522, 7.696], [-2.897, -7.14, 7.769], [-10.838, -7.14, 7.769], [-5.717, -1.07, 7.769], [-8.87, -5.231, 7.824], [-3.75, 0.838, 7.824], [-11.691, 0.838, 7.824], [-12.323, -3.008, 7.683], [-7.203, 3.062, 7.683], [-4.382, -3.008, 7.683], [-9.261, -0.473, 8.027], [-6.441, -6.542, 8.027], [-1.32, -0.473, 8.027], [-6.436, -3.737, 8.432], [-3.616, -9.806, 8.432], [-9.256, 2.332, 8.432], [-11.341, -4.798, 8.832], [-6.22, 1.272, 8.832], [-3.4, -4.798, 8.832], [-7.558, -1.705, 9.018], [-4.737, -7.774, 9.018], [-10.378, 4.365, 9.018], [-7.465, -5.274, 9.642], [-2.323, 0.807, 9.644], [-10.254, 0.821, 9.63], [-11.645, -2.248, 9.626], [-8.835, -8.216, 9.616], [-3.746, -2.228, 9.672], [-8.61, -3.278, 10.458], [-5.676, -9.344, 10.324], [-0.605, -3.237, 10.333], [-8.514, -0.391, 10.553], [-5.718, -6.491, 10.56], [-0.52, -0.31, 10.582], [-10.706, -3.992, 10.878], [-5.496, 2.171, 10.901], [-2.655, -3.909, 10.935], [-3.261, -7.887, 10.839], [-8.942, 4.269, 10.852], [-6.137, -1.842, 10.898], [-9.329, -5.937, 10.945], [-4.233, 0.12, 10.863], [-1.354, -5.967, 10.84], [-1.68, -7.581, 10.824], [-9.665, -7.559, 10.845], [-4.555, -1.506, 10.874], [-5.415, -5.678, 11.93], [-2.635, -11.8, 12.068], [-8.259, 0.379, 11.966], [-6.743, -4.721, 11.95], [-3.96, -10.806, 12.073], [-9.568, 1.379, 11.936], [-11.993, -5.043, 12.348], [-6.839, 1.014, 12.17], [-4.005, -5.051, 12.144], [-7.655, -2.722, 12.349], [-4.766, -8.767, 12.268], [-10.497, 3.358, 12.307], [-11.611, -2.069, 12.124], [-8.844, -8.159, 12.123], [-3.731, -2.003, 12.198], [-8.877, -4.23, 13.632], [-4.27, 2.205, 12.906], [-1.315, -4.111, 12.999], [-8.74, -0.736, 13.098], [-5.792, -6.83, 13.086], [-0.793, -0.858, 13.12], [-8.126, -6.288, 13.024], [-3.28, 0.018, 13.003], [-11.08, -0.051, 12.938], [-13.417, 4.174, 15.544], [-9.819, 2.241, 15.508], [-17.066, 6.26, 15.382], [-14.863, 1.726, 15.395], [-11.335, -0.312, 15.726], [-18.483, 3.765, 15.623], [-16.336, -0.765, 14.994], [-12.904, -2.851, 15.454], [-9.189, -4.817, 15.378], [-17.84, -3.515, 14.611], [-14.308, -5.313, 15.568], [-10.658, -7.37, 15.461], [-14.529, 6.485, 15.625], [-10.881, 4.563, 15.313], [-7.262, 2.511, 15.41], [-15.979, 3.999, 15.415], [-12.336, 1.903, 15.091], [-8.828, -0.086, 15.288], [-17.388, 1.468, 15.505], [-13.827, -0.578, 15.423], [-10.362, -2.581, 15.485], [-18.809, -1.221, 15.637], [-15.473, -3.054, 15.598], [-11.763, -5.076, 15.362], [-15.24, 5.196, 17.645], [-11.641, 3.213, 17.476], [-8.059, 1.222, 17.533], [-16.694, 2.741, 17.592], [-13.12, 0.683, 17.575], [-9.519, -1.297, 17.568], [-18.182, 0.24, 17.643], [-14.555, -1.8, 17.628], [-11.01, -3.873, 17.563], [-19.714, -2.369, 17.664], [-16.029, -4.387, 17.702], [-12.46, -6.372, 17.526], [-12.675, 5.473, 17.594], [-9.142, 3.506, 17.571], [-16.271, 7.554, 17.512], [-14.153, 2.927, 17.575], [-10.575, 0.98, 17.608], [-17.754, 5.043, 17.6], [-15.674, 0.427, 17.512], [-12.054, -1.612, 17.624], [-8.5, -3.59, 17.575], [-17.116, -2.086, 17.396], [-13.509, -4.104, 17.604], [-9.941, -6.112, 17.541], [-13.436, 4.239, 19.697], [-9.849, 2.216, 19.697], [-17.024, 6.262, 19.697], [-14.908, 1.71, 19.697], [-11.321, -0.314, 19.697], [-18.495, 3.733, 19.697], [-16.38, -0.819, 19.697], [-12.793, -2.842, 19.697], [-9.206, -4.866, 19.697], [-17.852, -3.348, 19.697], [-14.265, -5.371, 19.697], [-10.678, -7.394, 19.697], [-14.494, 6.515, 19.697], [-10.907, 4.492, 19.697], [-7.32, 2.468, 19.697], [-15.966, 3.986, 19.697], [-12.379, 1.963, 19.697], [-8.792, -0.06, 19.697], [-17.438, 1.457, 19.697], [-13.85, -0.566, 19.697], [-10.263, -2.589, 19.697], [-18.909, -1.072, 19.697], [-15.322, -3.095, 19.697], [-11.735, -5.118, 19.697], [-15.23, 5.25, 21.802], [-11.643, 3.227, 21.802], [-8.056, 1.204, 21.802], [-16.702, 2.721, 21.802], [-13.115, 0.698, 21.802], [-9.528, -1.325, 21.802], [-18.174, 0.192, 21.802], [-14.586, -1.831, 21.802], [-10.999, -3.854, 21.802], [-19.645, -2.337, 21.802], [-16.058, -4.36, 21.802], [-12.471, -6.383, 21.802], [-12.7, 5.503, 21.802], [-9.113, 3.48, 21.802], [-16.288, 7.526, 21.802], [-14.172, 2.974, 21.802], [-10.585, 0.951, 21.802], [-17.759, 4.997, 21.802], [-15.644, 0.445, 21.802], [-12.057, -1.578, 21.802], [-8.47, -3.601, 21.802], [-17.116, -2.084, 21.802], [-13.529, -4.107, 21.802], [-9.942, -6.13, 21.802]]}, "notes_on_the_results": {"warnings": ["The ceramic's top, from which the height is taken, is at its highest O, and 0.48 Å above the bare face's. Of the atoms in its outer 1 Å, 2 of 12 O have risen by 0.13 to 0.73 Å, 3 of 6 Y have risen by 0.10 to 0.18 Å and 3 of 12 O have sunk by 0.13 to 0.20 Å. The rest have kept their heights within 0.1 Å.", "By PET-MAD's energies of known phases, these two would react, by 0.10 eV an atom. This is their contact before any new phase has grown."]}, "run_times": ["search of a film's placings with PET-MAD (192 atoms): 139 s on 16 vCPUs (AMD EPYC).", "r²SCAN+rVV10 relaxation of a slab, 5 runs (96 to 192 atoms): 90 to 515 s each on 16 vCPUs (AMD EPYC, Intel Xeon).", "r²SCAN+rVV10 levels of a slab (192 atoms): 160 s on 16 vCPUs (Intel Xeon)."]}